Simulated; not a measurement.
{"formula": "CaCoSi2", "space_group": "P2_1/m", "property": "orbital make-up of the electronic states", "method": {"name": "r²SCAN, with Löwdin's projections of the states", "program": "our DFT code", "known_error": "In our tests on 61 crystals, our DFT code and VASP agreed within 0.05 eV on a centre and 1 point on a share nine times in ten, but another choice of orbitals often changes a share by 10 to 60% of itself, and typically moves a centre by 0.1 eV, or by 0.3 for an early metal's d and 0.7 for a metal's p."}, "notes": ["Our DFT code projects the states on free atoms' orbitals, made orthogonal by Löwdin's method, and our own script averages over energy, so counts and shares are approximate.", "A shell's centre is the mean energy of the middle 80% of its filled states, over all its element's atoms, and its marks are the means around their 10% and 90% points. Its count includes its share of the bonds, so a formally empty shell has one too.", "Energies are from the Fermi level, and states are counted down to −12 eV, or −17 for Si 3p. A shell may have gaps between its marks, so its centre is a mean and needn't be a level. Weight in a distant band can pull a mark far out, and the centre too.", "Densities of states are of both spins, and are converged to about 5%, except beside narrow peaks and in dips. Those at the Fermi level are averaged over about 0.1 eV, so beside a steep edge they take in its tail.", "The rest of the states lies in shells that aren't named, such as most elements' outer s, or in no orbital, as between the atoms. Most metals' empty p shells aren't projected on, so their neighbours' counts and shares take in part of that weight.", "The empty d shell of Ca is projected on for the shares, and not for the counts.", "The d shell of Ca is wide enough to take in part of the neighbours' states, so its weight at the Fermi level can be too high.", "The remaining notes are on the crystal's structure and ground state.", "r²SCAN puts the magnetic metals Cr, Fe and Co too low in energy beside many of their compounds, so one that has been made can seem unstable, most of all where that element is among its competing phases."], "structure": {"cell": {"a": 4.354, "b": 3.922, "c": 7.898, "beta": 103.38}, "sites": [["Ca", "2e", 0.096, 0.25, 0.2004], ["Co", "2e", 0.3819, 0.25, 0.6053], ["Si", "2e", 0.4653, 0.25, 0.9045], ["Si", "2e", 0.8299, 0.25, 0.5084]], "relaxed_in": "r²SCAN", "starting_structure": "a calculated one from the Alexandria database"}, "values": {"filled_shells": {"Co 3d": {"electrons_per_atom": 8.1, "centre_eV": -2.08, "lower_mark_eV": -3.9, "upper_mark_eV": -0.8}, "Si 3p": {"electrons_per_atom": 3.2, "centre_eV": -3.51, "lower_mark_eV": -7.4, "upper_mark_eV": -1.1}}, "states_at_the_fermi_level_per_eV_per_atom": 0.31, "mean_states_per_eV_per_atom_in_ranges_from_the_fermi_level": {"−1.5 to 0 eV": 0.61, "−0.3 to 0 eV": 0.36, "0 to 0.3 eV": 0.26, "0 to 1.5 eV": 0.44}, "shares_at_the_fermi_level_percent": {"Co 3d": 40, "Si 3p": 32, "Ca 3d": 18, "the rest": 10}, "states_at_the_fermi_level_per_eV_per_atom_of_its_element": {"Ca 3d": 0.23, "Co 3d": 0.5, "Si 3p": 0.2}}, "ground_state": {"method": "r²SCAN", "program": "our DFT code", "energy_above_hull_meV_per_atom": 17, "magnetic_order": "none"}, "notes_on_the_results": {"notes": ["Within 1.5 eV of the Fermi level the density of states, per eV and atom and averaged over about 0.1 eV, is highest (0.91) at −1.20 eV. Within 1.5 eV of the Fermi level it is lowest (0.24) at +0.20 eV."]}, "run_times": {"this_property": ["Our DFT code, r²SCAN single point with density of states, 2 runs (8 atoms, 405 k-points, 2,448-point k-mesh for the density of states): 21 to 25 s each on 16 vCPUs (AMD EPYC).", "Of these, the runs added for the analysis of the shells (methods run: r²SCAN) used 6.7 vCPU-minutes.", "Of these, the runs added for the analysis of the Fermi level (methods run: r²SCAN) used 5.6 vCPU-minutes.", "A calculation may also rest on runs that weren't added for it."]}}